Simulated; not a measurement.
{"formula": "Cu2GeS3", "space_group": "Cc", "property": "each d shell's own U and V, and the gap and moments with them", "method": {"name": "linear response for U and V, starting from the crystal as relaxed in r²SCAN", "program": "dft", "settings": {"element": "Cu"}, "run_in": "PBEsol+U+V", "as_run": ["Linear response in the DFT code, in PBEsol, gives this crystal no U. Cu has a full d shell, with every orbital at least 96% filled, and a full shell barely responds to a shift of its levels, so that a U from it would mean nothing."], "in_general": "U, the repulsion within a d shell, and V, that with the ligands' p shells, come from their occupations' response to shifted levels, self-consistently in PBEsol, on the ground state's structure and magnetic order. A U belongs to its functional and orbitals, here the 2+ ions'. Gaps missed measured ones by 0.7 eV on average. A 3d oxide's valence top can be falsely O p, as in LiCoO₂. The DFT code calculates the states, their responses and each U and V. Our own scripts take means, gaps and orbitals' shares from its outputs, and the middle of any V that it gives only as a range."}, "values": {"mean_U_by_linear_response_in_eV": null, "mean_V_to_the_ligands_by_linear_response_in_eV": null, "band_gap_by_PBEsol+U+V_in_eV": null, "largest_moment_of_an_atom_by_PBEsol+U+V_in_μB": null, "d_share_of_the_valence-band_top_by_PBEsol+U+V_in_%": null}, "structure": {"cell": {"a": 6.423, "b": 11.211, "c": 6.443, "beta": 109.05}, "sites": [["Cu", "4a", 0, 0.0848, 0], ["Cu", "4a", 0.0043, 0.2521, 0.4993], ["Ge", "4a", 0.02, 0.4126, 0.0186], ["S", "4a", 0.3796, 0.0824, 0.1328], ["S", "4a", 0.3807, 0.2471, 0.6259], ["S", "4a", 0.384, 0.4155, 0.1243]], "relaxed_in": "r²SCAN", "starting_structure": "a calculated one from the Materials Project"}, "notes_on_the_results": {"notes": ["Linear response in the DFT code, in PBEsol, gives this crystal no U. Cu has a full d shell, with every orbital at least 96% filled, and a full shell barely responds to a shift of its levels, so that a U from it would mean nothing."]}, "run_times": {"this_calculation": ["PBEsol+U+V ground state (12 atoms, 6 k-points): 2 s on 16 vCPUs (AMD EPYC)."]}}